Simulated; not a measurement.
{"formula": "Hf2ZrMn", "space_group": "Cmcm", "property": "magnetic ordering temperature, exchange couplings and magnons", "method": {"name": "r²SCAN linear response, with a classical Monte Carlo", "program": "The DFT code and UppASD 6.0.2"}, "notes": ["The spins are turned slightly, with all the electrons free to relax, and the energy is mapped on E = −Σ J e·e over pairs of unit vectors, so a positive J favours parallel spins.", "The Curie–Weiss temperature is much rougher than an ordering temperature, and can have the wrong sign where couplings compete.", "A coupling's neighbours are the number of such pairs that an atom of its first site has, on average.", "The values leave out spin–orbit coupling.", "The remaining notes are on the crystal's structure and ground state.", "r²SCAN can give a metal moments that are too large, or that the real one lacks, and can choose the wrong order."], "caution": "Some of these results are doubtful; see the notes after them.", "values": {"neel_temperature_K": 425, "mean_field_temperature_K": 588, "curie_weiss_temperature_K": 241, "model_keeps_the_order": true, "magnon_bandwidth_meV": 176, "fastest_magnon_speed_km_per_s": 37, "mean_spins_with_what_they_induce_μB": {"Mn": 2.8}, "chief_couplings": [{"pair": "Mn–Mn", "distance_Å": 3.2, "neighbours": 2, "spins": "parallel", "J_meV": 43.1}, {"pair": "Mn–Mn", "distance_Å": 4.8, "neighbours": 4, "spins": "opposed", "J_meV": -3.7}, {"pair": "Mn–Mn", "distance_Å": 5.92, "neighbours": 4, "spins": "parallel", "J_meV": 3.5}, {"pair": "Mn–Mn", "distance_Å": 6.59, "neighbours": 4, "spins": "opposed", "J_meV": -5.3}, {"pair": "Mn–Mn", "distance_Å": 7.15, "neighbours": 2, "spins": "opposed", "J_meV": -4.5}, {"pair": "Mn–Mn", "distance_Å": 9.59, "neighbours": 2, "spins": "parallel", "J_meV": 2.2}, {"pair": "Mn–Mn", "distance_Å": 9.59, "neighbours": 4, "spins": "opposed", "J_meV": -0.6}, {"pair": "Mn–Mn", "distance_Å": 9.59, "neighbours": 4, "spins": "parallel", "J_meV": 0.1}]}, "structure": {"cell": {"a": 3.197, "b": 11.41, "c": 9.04}, "sites": [["Hf", "8f", 0, 0.1331, 0.0399], ["Zr", "4c", 0, 0.455, 0.25], ["Mn", "4c", 0, 0.743, 0.25]], "relaxed_in": "r²SCAN", "starting_structure": "a calculated one from the Alexandria database"}, "ground_state": {"method": "r²SCAN", "program": "dft", "energy_above_hull_meV_per_atom": 95, "magnetic_order": "antiferromagnetic"}, "notes_on_the_results": {"notes": ["With all its spins parallel, the crystal lies 21 meV per spin above this order in r²SCAN, which is far less than in the model. So its spins don't follow the model, and none of these values can be relied on.", "In this calculation it is a metal. The moment on Zr (0.19 μB) counts as induced, and not as a spin. Induced moments are by Hirshfeld's partitioning.", "All of one atom's couplings add up to: Mn +152 meV. In such a sum each counts as positive where it favours this order. The model fades them out between 12 and 24 Å, and each sum is of the faded ones, though the chief couplings are given whole. In the model, parallel spins lie 45 meV per spin above this order, with the structure held.", "In the model this order is stable against every small turn, so no spiral, canting or other order lies lower.", "In one direction its order has next to no stiffness, since its layers or chains are hardly coupled or since couplings cancel, and a lone layer or chain of such spins never quite orders. So the Monte Carlo's figure is only an estimate: the temperature at which the order spreads across the finite sample that was simulated, or across one of its layers. Whether and where the real crystal orders would depend on its anisotropy and on quantum fluctuations, which are left out.", "The magnons are from linear spin-wave theory without anisotropy. The long waves' speed in the slowest direction couldn't be settled. The higher magnons would be broadened by the electrons' spin flips.", "The response is on a k-mesh of 648 points, with a smearing of 0.1 eV.", "A metal's distant couplings converge slowly. In our test on 142 metals of up to 16 atoms, by the force theorem, a k-mesh 1.5 times as fine, with the couplings faded out by 36 Å, changed the mean-field temperature by a median 1%. It changed those stiffnesses and magnon speeds that we would give as values by a median 3%, and one in ten by over 14%, and it reversed the order's stability against small turns in 9 of the metals.", "The remaining notes are on the crystal's structure and ground state.", "Against the structure on which the magnetic orders were first compared, the lowest one's relaxation strains the crystal by up to 1.9%."]}, "run_times": {"this_property": ["r²SCAN single point (8 atoms, 96 k-points, spin-polarised, light settings): 14 s on 4 vCPUs (AMD EPYC).", "r²SCAN single point with exchange couplings (8 atoms, 648 k-points, spin-polarised): 19 min on 16 vCPUs (Intel Xeon).", "UppASD, classical Heisenberg Monte Carlo temperature scan with the model's ground state and spin waves (2 spins and 698 couplings per cell, supercells of some thousands of spins): 5.2 min on 2 vCPUs (Intel Xeon).", "Together these used 5.2 vCPU-hours."]}}